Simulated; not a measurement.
{"formula": "La4ZnSn8", "space_group": "Pmm2", "property": "Mössbauer parameters", "of": {"nucleus": "119Sn"}, "method": {"name": "r²SCAN", "program": "dft", "known_error": "In our tests its isomer shifts missed 27 measured ones by 0.12 mm/s on average, and its splittings were typically a quarter off, and too large for tin(II)."}, "notes": ["The parameters are for atoms at rest. Velocities are for the γ ray of 23.87 keV. The splitting has the sign of eQVzz, for the excited level's tabulated quadrupole moment Q of −132 mb (Stone, IAEA, INDC(NDS)-0833, 2021). A site's number counts its element's sites in the structure's order.", "The isomer shift is against CaSnO₃ or SnO₂, from the density at the nucleus by a straight line that is fitted to the measured shifts of 27 sites. How well it ranks similar crystals hasn't been tested.", "Spin–orbit coupling is left out, which can move the gradients at and beside Sn. In our tests it moved some heavy elements' by next to nothing, and Bi's in Bi₂Se₃ by over half."], "structure": {"cell": {"a": 4.447, "b": 4.58, "c": 18.405}, "sites": [["La", "1a", 0, 0, 0], ["La", "1b", 0, 0.5, 0.4894], ["La", "1c", 0.5, 0, 0.2062], ["La", "1d", 0.5, 0.5, 0.7022], ["Zn", "1a", 0, 0, 0.772], ["Sn", "1a", 0, 0, 0.3524], ["Sn", "1a", 0, 0, 0.6321], ["Sn", "1b", 0, 0.5, 0.1564], ["Sn", "1b", 0, 0.5, 0.8584], ["Sn", "1c", 0.5, 0, 0.5318], ["Sn", "1c", 0.5, 0, 0.8588], ["Sn", "1d", 0.5, 0.5, 0.0539], ["Sn", "1d", 0.5, 0.5, 0.3433]], "relaxed_in": "r²SCAN", "starting_structure": "a calculated one from the Alexandria database"}, "values": {"sites": {"Sn1": {"isomer_shift_mm_per_s": 2.23, "quadrupole_splitting_mm_per_s": 1.89, "Vzz_1e21_V_per_m2": -22.8, "asymmetry": 0.11, "Vzz_axis": "along c"}, "Sn2": {"isomer_shift_mm_per_s": 1.8, "quadrupole_splitting_mm_per_s": 0.85, "Vzz_1e21_V_per_m2": -10.3, "asymmetry": 0.05, "Vzz_axis": "along b"}, "Sn3": {"isomer_shift_mm_per_s": 2.19, "quadrupole_splitting_mm_per_s": 1.47, "Vzz_1e21_V_per_m2": -16.8, "asymmetry": 0.59, "Vzz_axis": "along b"}, "Sn4": {"isomer_shift_mm_per_s": 2.27, "quadrupole_splitting_mm_per_s": 1.75, "Vzz_1e21_V_per_m2": -21.0, "asymmetry": 0.15, "Vzz_axis": "along c"}, "Sn5": {"isomer_shift_mm_per_s": 2.33, "quadrupole_splitting_mm_per_s": 1.96, "Vzz_1e21_V_per_m2": -22.8, "asymmetry": 0.48, "Vzz_axis": "along b"}, "Sn6": {"isomer_shift_mm_per_s": 2.21, "quadrupole_splitting_mm_per_s": 1.7, "Vzz_1e21_V_per_m2": -19.8, "asymmetry": 0.48, "Vzz_axis": "along c"}, "Sn7": {"isomer_shift_mm_per_s": 2.1, "quadrupole_splitting_mm_per_s": 1.24, "Vzz_1e21_V_per_m2": -14.4, "asymmetry": 0.52, "Vzz_axis": "along b"}, "Sn8": {"isomer_shift_mm_per_s": 2.23, "quadrupole_splitting_mm_per_s": 2.0, "Vzz_1e21_V_per_m2": -24.0, "asymmetry": 0.1, "Vzz_axis": "along c"}}, "mean_isomer_shift_mm_per_s": 2.17}, "ground_state": {"method": "r²SCAN", "program": "dft", "energy_above_hull_meV_per_atom": 14, "magnetic_order": "none"}, "notes_on_the_results": {"notes": ["By Löwdin's projections, Sn1's valence shell holds 1.48 s and 2.62 p electrons, of which the p orbital along the axis of Vzz holds 1.06 electrons, and the two across it 0.78 each on average; Sn5's valence shell holds 1.44 s and 2.66 p electrons, of which the p orbital along the axis of Vzz holds 1.08 electrons, and the two across it 0.79 each on average; Sn8's valence shell holds 1.48 s and 2.63 p electrons, of which the p orbital along the axis of Vzz holds 1.08 electrons, and the two across it 0.77 each on average. These counts move charge from anions to cations, so they compare only between sites with like neighbours, and to about 0.03 electron. In our tests such counts followed large changes of a gradient, but not always those of about 10%. In a few test crystals an s electron was worth about +3.6 mm/s of shift, and a p electron −0.4."]}, "run_times": {"this_property": ["r²SCAN single point with electric field gradients, 2 runs (13 atoms): 23 s (224 k-points) and 36 s (504 k-points) on 16 vCPUs (AMD EPYC).", "r²SCAN single point (13 atoms, 224 k-points): 29 s on 16 vCPUs (AMD EPYC).", "Together these used 23 vCPU-minutes."]}}